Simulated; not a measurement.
{"formula": "BaFeF6", "space_group": "I4/mmm", "property": "Bader charges", "method": {"name": "r²SCAN+U (U = 2.5 eV on Fe), with Bader's analysis of the density", "program": "our DFT code", "known_error": "In our tests on over 100 crystals, our DFT code's and VASP's mean charges of an element differed by 0.01 e in the median, and by about 0.3 e at most, in perchlorates, where our DFT code's match a calculation with all the electrons."}, "notes": ["Sites are numbered by element in the order of the structure's list, and are given only where an element's atoms differ by 0.05 e or more.", "A Bader charge is not an oxidation state: in a salt it's usually smaller, and in an alloy it also counts how the atoms share the space.", "Our own script averages the atoms' charges, and gives any maximum of the density on a bond between two like atoms of a non-metal or metalloid to those atoms.", "The remaining notes are on the crystal's structure and ground state.", "In our tests on five chlorides and bromides, the gap in r²SCAN with a U was up to 1.5 eV too narrow. We have tested no fluoride, whose gap may be several eV too narrow.", "r²SCAN+U can choose the wrong magnetic order, or give one to a crystal that really has none.", "With a U, an order of the d orbitals can distort a crystal far more than it really does."], "caution": "The crystal's structure or ground state is in some doubt; see the notes after the results.", "structure": {"cell": {"a": 6.256, "c": 8.836}, "sites": [["Ba", "2a", 0, 0, 0], ["Fe", "2b", 0, 0, 0.5], ["F", "4e", 0, 0, 0.3002], ["F", "8h", 0.288, 0.288, 0]], "relaxed_in": "r²SCAN+U (U = 2.5 eV on Fe)", "starting_structure": "a calculated one from the Alexandria database"}, "values": {"mean_charges_e": {"Ba": 1.79, "Fe": 2.27, "F": -0.68}, "charges_of_unlike_sites_e": {"F1": -0.61, "F2": -0.71}, "mean_basin_volumes_Å3": {"Ba": 26.5, "Fe": 6.3, "F": 16.7}}, "ground_state": {"method": "r²SCAN+U", "program": "our DFT code", "energy_above_hull_meV_per_atom": 95, "magnetic_order": "ferromagnetic", "kind_of_order_is_decided_in_this_method": false}, "notes_on_the_results": {"notes": ["The basins leave out 23% of the cell, where the density is under 0.001 electrons per bohr³.", "The remaining notes are on the crystal's structure and ground state.", "The crystal's relaxation began in space group Fm-3m with 8 atoms in the primitive cell, and didn't keep that symmetry.", "The crystal lies 95 meV per atom above another structure of this formula, one built by analogy with a form of BaNiF₆, in space group C2/m.", "The magnetic order is undecided, since the lowest states are too close to rank with confidence."]}, "run_times": {"this_property": ["Our DFT code, r²SCAN+U single point with Bader charges (8 atoms, 6×6×6 k-mesh, spin-polarised): 40 s on 4 vCPUs (Intel Xeon)."]}}